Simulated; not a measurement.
{"formula": "BeO", "space_group": "P6_3mc", "property": "point defect", "of": {"defect": "F on O's site"}, "method": {"name": "DD-RSH-CAM supercell at one k-point, with the atoms relaxed from where r²SCAN left them after a search in PBEsol, and corrected for its size, with r²SCAN's changes of energy in a larger supercell of 224 atoms", "program": "VASP 6.6.1, with our DFT code for the band gap and the permittivities, and pydefect 0.10.1 for the correction", "known_error": "Seventeen donors' levels were 0.19 eV from measured ones on average, but the six deeper than 0.1 eV were 0.4 off and the worst 1.7; those tests had no larger supercell and no relaxation in the hybrid."}, "notes": ["Charges from +1 to −3 were calculated, in a supercell of 104 atoms whose images lie 9.7 Å apart. There, at one mean-value k-point, away from Γ, VASP relaxed 19 defect structures with PBEsol, and then, with r²SCAN, the best at each charge that the defect held. A relaxation stops, often at its first step in the second functional, once it is predicted to gain under 4 meV more in the first or 8 meV in the second, and that gain is counted. One that runs out of steps may have up to 50 meV left. The size correction (after Kumagai and Oba) uses a static permittivity of 6.7 to 7.5 by axis.", "VASP then relaxed the perfect cell and five of the defect's structures in DD-RSH-CAM, on the same lattice. The perfect cell's atoms hardly moved. The valence-band top is the perfect cell's highest level, moved by r²SCAN's step from its k-point to the true top, and the gap of 11.7 eV is DD-RSH-CAM's by our DFT code. DD-RSH-CAM's share of exact exchange falls from 100% at short range to 34% at long range, which is the inverse of the crystal's electronic permittivity, and is half way between at 0.3 Å.", "The study in r²SCAN has these doubts. A charge more negative than −1 would be unusual for this defect, and isn't counted. Its last electrons may be trapped on the host's atoms beside it. Whether a charge more negative than −1 is stable isn't known, since that turns on an energy that this method can't give. The hybrid started only from its structures, so a level beside a charge of −3 isn't settled here either.", "Only the nearest neighbours are listed, so longer bonds may be left out.", "In our tests on nine oxides of Zn, Cd or main-group metals, DD-RSH-CAM's gap was always wider than the measured one, by 0.7 eV on average. So this gap may be too wide, and levels may lie nearer one edge or both than is given.", "The remaining notes are on the crystal's structure and ground state.", "The gap in r²SCAN is typically 20 to 30% too narrow, by our tests."], "caution": "Some of these results are doubtful; see the notes after them.", "values": {"host_band_gap_eV": 11.71, "stable_charges": [1, -1], "further_charges_may_be_stable": true, "transition_levels": [{"charges": "+1/-1", "above_valence_band_eV": 9.31, "below_conduction_band_eV": 2.4}]}, "structure": {"cell": {"a": 2.691, "c": 4.37}, "sites": [["Be", "2b", "1/3", "2/3", 0], ["O", "2b", "1/3", "2/3", 0.3777]], "relaxed_in": "r²SCAN", "starting_structure": "a measured one from the Crystallography Open Database"}, "ground_state": {"method": "r²SCAN", "program": "our DFT code", "energy_above_hull_meV_per_atom": 0, "magnetic_order": "none"}, "notes_on_the_results": {"notes": ["With r²SCAN, VASP also relaxed the states that are stable or nearly so in a larger supercell, of 224 atoms whose images lie 12.5 Å apart, and corrected them likewise. That changed their energies by −0.03 eV at +1, −0.02 eV at 0, −0.06 eV at −1, −0.19 eV at −2 and −0.51 eV at −3. DD-RSH-CAM wasn't run in that cell, and its energies at those charges are given the same changes. A still larger cell might move a level by up to as much again, either way.", "As the Fermi level rises through the gap, the defect's charge seems to go from +1 to −1, then −3. (+1/−1) lies 9.31 eV above the valence-band top and 2.40 eV below the conduction-band bottom. It takes more than one electron at once (negative U), and there the charge 0 lies 0.42 eV higher. (−1/−3) isn't settled, and came out 10.31 eV above the valence-band top and 1.40 eV below the conduction-band bottom. It takes more than one electron at once (negative U), and there the charge −2 lies 0.62 eV higher.", "Counting from the valence-band top, the study from r²SCAN's energies, in HSE06's gap of 9.6 eV, has (+1/−1) at 7.97 eV; (−1/−3) at 9.10 eV. That puts (+1/−1) 1.61 eV and (−1/−3) 0.48 eV below HSE06's conduction-band bottom. Not all of that study's levels are settled.", "At a charge of +1, it has 4 Be at 1.80 to 1.84 Å, where O had 4 Be at 1.64 Å. At a charge of −1, it has 3 Be at 1.48 to 1.79 Å, where O had 4 Be at 1.64 Å, and lies 0.8 Å off the site. At a charge of −3, it has 3 Be at 1.58 to 1.65 Å, where O had 4 Be at 1.64 Å, and lies 0.9 Å off the site, and 2 Be atoms have moved 0.7 to 1.0 Å off their sites.", "The defect's own relaxation in DD-RSH-CAM gained 0.01 eV at +1, 0.02 eV at 0, 0.03 eV at −1, 0.10 eV at −2 and 0.40 eV at −3.", "The following capture's numbers are only for information, and aren't settled, since one of its two states isn't counted as stable. At a charge of −1 the defect can capture a hole from the valence-band top, which frees 8.89 eV. The atoms then move, by 2.5 amu^½ Å in mass-weighted distance, and give 2.46 eV to phonons, so the emission peaks at 6.43 eV. Of that relaxation, 0.44 eV is the correction for the cell's size, mostly for the ions' polarisation beyond it. The motion and its forces are only those within the cell. By the forces that set off that motion, the phonons' mean energy is 93 meV, and so the Huang–Rhys factor is 26. That makes the band 1.13 eV wide at half its height in the cold, and 1.16 eV at 300 K. The two states' parabolas cross 4.2 eV up, which is the classical barrier to capture without light. Any error in DD-RSH-CAM's gap passes into these energies. This capture is at the level (0/−1), 8.89 eV above the valence-band top and 2.82 eV below the conduction-band bottom. That isn't among the levels above, since the state at a charge of 0 misses being stable by 0.42 eV where it comes nearest. In that state, with one unpaired electron and 45% of the atoms' spin on one Be, it has 3 Be at 1.59 to 1.72 Å, where O had 4 Be at 1.64 Å, and lies 0.6 Å off the site."]}, "run_times": {"this_property": ["Our DFT code, r²SCAN DFPT permittivity and Born charges with their ground state (4 atoms, 486 k-points, 486-point k-mesh for the density and further k-points of its own for the field's response): 7 s on 4 vCPUs (Intel Xeon Platinum 8259CL).", "Our DFT code, RPA@r²SCAN dielectric matrix at one q-point with its ground state (4 atoms, 18 k-points, 246 empty bands, 150 eV screening cutoff): 2 s on 4 vCPUs (Intel Xeon).", "Our DFT code, DD-RSH-CAM single point (4 atoms, 245 k-points): 3 s on 16 vCPUs (Intel Xeon).", "Our DFT code, r²SCAN single point (4 atoms, 486 k-points): 7 s on 4 vCPUs (Intel Xeon Platinum 8259CL).", "Our DFT code, HSE06 single point (4 atoms, 245 k-points): 2 s on 16 vCPUs (AMD EPYC).", "Our DFT code, r²SCAN single point with band energies (4 atoms, 847 k-points, bands at 4 k-points): 4 s on 4 vCPUs (AMD EPYC).", "Our DFT code, r²SCAN DFPT Γ-point phonons, permittivity and Born charges with their ground state (4 atoms, 486 k-points, 486-point k-mesh for the density and further k-points of its own for the field's response): 9 s on 4 vCPUs (AMD EPYC).", "pydefect, finite-size charge corrections, 29 runs: 2 to 3 s each on 4 vCPUs (AMD EPYC), summing to 66 s.", "Its runs, timed or not, include those on the perfect crystal, and the semilocal search for the defect's structures."]}}